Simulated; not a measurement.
{"formula": "K2DyBiSe4", "space_group": "P2/m", "property": "band gap", "method": {"name": "HSE06, without phonons or spin–orbit coupling, but for the values that name the coupling", "program": "Our DFT code (and our DFT code for the ground state's spin–orbit coupling)", "known_error": "In our tests on 56 compounds of Tl, Pb or Bi, HSE06 without spin–orbit coupling missed the measured gap by 0.5 eV on average, and was usually too wide."}, "notes": ["Real 4f levels can lie within the gap, and absorb light below it.", "In our tests on 16 gaps under 4 eV, HSE06 with the coupling was 0.2 eV narrower than measured on average, and it can be 1 eV narrower in an ionic crystal.", "Coordinates of k are in the reciprocal axes of the conventional cell.", "The remaining notes are on the crystal's structure and ground state.", "Dy is calculated as trivalent, with its 4f electrons held in the core, so their moment and levels are left out. Its PAW file is pslibrary's, regenerated with an added f projector that was set by agreement with VASP."], "structure": {"cell": {"a": 7.335, "b": 4.208, "c": 7.942, "beta": 107.69}, "sites": [["K", "1a", 0, 0, 0], ["K", "1e", 0.5, 0.5, 0], ["Dy", "1f", 0, 0.5, 0.5], ["Bi", "1g", 0.5, 0, 0.5], ["Se", "2m", 0.2298, 0, 0.7089], ["Se", "2n", 0.2552, 0.5, 0.287]], "relaxed_in": "r²SCAN+rVV10", "starting_structure": "a calculated one from the Alexandria database"}, "values": {"band_gap_eV": 2.5, "gap_type": "indirect", "valence_top_at": "zone-boundary point k = (0.5, 0, 0)", "conduction_bottom_at": "zone-boundary point k = (0, 0, 0.5)", "least_direct_gap_eV": 2.58, "least_direct_gap_at": "zone-boundary point k = (0.5, 0, 0)", "band_gap_with_spin_orbit_eV": 1.98, "least_direct_gap_with_spin_orbit_eV": 2.03}, "ground_state": {"method": "r²SCAN+rVV10", "program": "Our DFT code, and our DFT code for spin–orbit coupling", "energy_above_hull_meV_per_atom": 1, "band_gap_eV": 2.21, "band_gap_with_spin_orbit_eV": 1.69, "magnetic_order_without_4f_moments": "none"}, "notes_on_the_results": {"notes": ["The gap with spin–orbit coupling is HSE06's, less the 0.52 eV that the coupling takes from the gap in r²SCAN+rVV10 on this structure. That is only an estimate. The least direct gap with it is estimated in the same way. HSE06 itself wasn't run with the coupling, which the build that ran it can't add with 4f electrons in the core.", "The remaining notes are on the crystal's structure and ground state.", "The earlier builds can't add it with PAW files that hold 4f electrons in the core. The two runs' gaps are 1.69 eV with the coupling and 2.21 eV without it, and the gap that is given adds that change to the ground state's own."]}, "run_times": {"this_property": ["Our DFT code, HSE06 single point with band energies (8 atoms, 48 k-points, bands at 5 k-points): 3.0 min on 16 vCPUs (Intel Xeon)."]}}